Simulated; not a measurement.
{"formula": "Ag2NbV2S6", "space_group": "P-1", "property": "refractive index and optical absorption", "method": {"name": "r²SCAN by independent particles, moved to HSE06's gap, without excitons, local fields, phonons or spin–orbit coupling", "program": "dft", "known_error": "We have no test on magnets, and in our tests on 54 other crystals with direct gaps over 1.2 eV, it missed the refractive index measured below the gap by 3% on average."}, "notes": ["HSE06 can open a false gap in a magnetic chalcogenide, pnictide or intermetallic compound of V, Cr, Fe, Co or Ni that is really a metal, or make a real gap far too wide: in one of our tests three times the measured one.", "The onsets share the error of HSE06's gap. In our tests on 44 magnetic insulators of 3d metals, HSE06 missed the measured gap, mostly an edge of absorption, by 0.7 eV on average, and was usually too wide.", "The remaining notes are on the crystal's structure and ground state.", "r²SCAN can choose the wrong magnetic order, or give one to a crystal that really has none."], "caution": "Some of these results are doubtful; see the notes after them.", "values": {"refractive_index_at_long_wavelengths": 3.74, "electronic_permittivity": 14.0, "refractive_index_at_589_nm": 2.1, "refractive_index_at_589_nm_by_polarisation": {"at 49° from a": 1.54, "at 20° from b": 2.34, "at 5° from c": 2.79}, "birefringence_at_long_wavelengths": 0.697, "birefringence_at_589_nm": 1.251, "abbe_number": null, "onset_of_direct_absorption_at_1_per_μm_eV": 0.97, "onset_above_band_gap_eV": 0.18, "onset_of_direct_absorption_at_10_per_μm_eV": 1.14, "direct_absorption_at_589_nm_per_μm": 29, "efficiency_of_an_ideal_solar_cell_0.5_μm_thick_by_direct_absorption_percent": 23.3}, "structure": {"cell": {"a": 5.962, "b": 5.963, "c": 7.341, "alpha": 82.71, "beta": 74.25, "gamma": 60.03}, "sites": [["Ag", "2i", 0.2446, 0.2403, 0.4655], ["Nb", "1a", 0, 0, 0], ["V", "2i", 0.3445, 0.3537, 0.9975], ["S", "2i", 0.0759, 0.334, 0.8013], ["S", "2i", 0.2697, 0.0024, 0.1959], ["S", "2i", 0.4052, 0.6641, 0.7875]], "relaxed_in": "r²SCAN", "starting_structure": "a calculated one from the Alexandria database"}, "ground_state": {"method": "r²SCAN", "program": "dft", "energy_above_hull_meV_per_atom": 50, "magnetic_order": "antiferromagnetic"}, "notes_on_the_results": {"notes": ["Every transition is moved up by 0.51 eV, which makes the least direct gap 0.93 eV, as in HSE06. The band gap in HSE06 is 0.79 eV, and without phonons nothing is absorbed between the two.", "The transition across r²SCAN's least direct gap is weak: its Kane energy 2|p|²/m is 0.01 eV, as a mean over polarisations. No transition at that point up to 3.0 eV higher has a mean Kane energy of 1 eV.", "The polarisations' onsets lie close together: their spread, from where one reaches 1 per μm to where all do, is 0.08 eV.", "Up to 8 eV, the mean ε₂, smoothed by 0.1 eV, has peaks of 18 at 1.7 eV, 8.5 at 3.1 eV and 8.6 at 4.7 eV.", "Light of 589 nm lies above the direct gap, so the index there is the real part of a complex one, which we haven't tested and which can change fast with the wavelength. The mean index rises by 0.4390 from 656 to 486 nm, for an Abbe number of 2.5, which doesn't count, since the crystal absorbs at or near those wavelengths.", "Sunlight (AM1.5G) offers 55.0 mA/cm² above the band gap of 0.79 eV, of which a film 500 nm thick on a mirror, with no reflection at its front, absorbs 49.9 by direct transitions. With only the radiative loss of a perfect absorber with that gap, a film's efficiency would be 23.3%. That is as uncertain as the absorption near the edge.", "The shift exceeds the gap that it corrects, so the strength of the absorption near the edge is uncertain. Where that absorption is strong, the index is uncertain too, even at long wavelengths. In a magnet one shift for all transitions is crude, and those within an ion's own shell, which colour many such crystals, are missing.", "The remaining notes are on the crystal's structure and ground state.", "The crystal's relaxation began in space group C2/m with 11 atoms in the primitive cell, and didn't keep that symmetry.", "Calculated moments can open a gap as narrow as this crystal's in one that is really a metal, as r²SCAN's do in TaSe₂, though a real gap may also be wider."]}, "run_times": {"this_property": ["HSE06 single point with band energies, 5 runs (22 atoms, 18 k-points, spin-polarised): from 71 s (bands at 7 k-points) to 3.7 min (bands at 9 k-points) on 16 vCPUs (AMD EPYC), summing to 9.1 min.", "PBEsol+U single point, 2 runs (22 atoms, 8 k-points, spin-polarised): 14 to 18 s each on 4 vCPUs.", "PBEsol+U search for the lowest filling of the orbitals (22 atoms, 8 k-points, spin-polarised, light settings): 4.5 min on 4 vCPUs (Intel Xeon).", "r²SCAN single point with independent-particle optics (22 atoms, 100 k-points, 50-point k-mesh for the optics, 227 bands, k·p interpolation between the k-points, spin-polarised): 2.5 min on 16 vCPUs (AMD EPYC).", "r²SCAN single point with independent-particle optics (22 atoms, 100 k-points, 1 k-point for the optics, 57 empty bands, spin-polarised): 1.9 min on 16 vCPUs (AMD EPYC).", "Together these used 4.0 vCPU-hours."]}}